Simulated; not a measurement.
{"formula": "TiRhAs", "space_group": "Pnma", "property": "band gap", "method": {"name": "HSE06, without phonons or spin–orbit coupling", "program": "dft", "known_error": "In our tests HSE06 closed several narrow gaps, of up to 0.3 eV, and an optical one of 0.75 eV. A zero can also be false where the real crystal has a lower symmetry."}, "notes": ["The remaining notes are on the crystal's structure and ground state.", "A real form can lie above another if it is made at high pressure or temperature. DFT can also misrank two forms, as r²SCAN puts rutile above anatase, and hcp Co above bcc."], "caution": "The crystal's structure or ground state is in some doubt; see the notes after the results.", "values": {"band_gap_eV": 0.0}, "structure": {"cell": {"a": 6.363, "b": 3.811, "c": 7.392}, "sites": [["Ti", "4c", 0.0318, 0.25, 0.1821], ["Rh", "4c", 0.1427, 0.25, 0.5643], ["As", "4c", 0.2485, 0.25, 0.8783]], "relaxed_in": "r²SCAN", "starting_structure": "a measured one from the Crystallography Open Database"}, "ground_state": {"method": "r²SCAN", "program": "dft", "energy_above_hull_meV_per_atom": 53, "band_gap_eV": 0.0, "magnetic_order": "none"}, "notes_on_the_results": {"notes": ["The valence and conduction bands overlap, by at least 0.20 eV.", "The remaining notes are on the crystal's structure and ground state.", "The crystal lies 53 meV per atom above another structure of this formula, one from OQMD in space group F-43m.", "The ground state's bands, in r²SCAN, touch or overlap only slightly, and that functional can close a real gap."]}, "run_times": {"this_property": ["HSE06 single point with band energies (12 atoms, 108 k-points, bands at 9 k-points): 3.5 min on 16 vCPUs (AMD EPYC)."]}}